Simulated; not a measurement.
{"formula": "Ca2Pd6Sn", "space_group": "P-3m1", "property": "optical response and colour of a metal", "method": {"name": "r²SCAN", "program": "dft", "known_error": "In our tests on 21 metals, its reflectance near 633 nm missed the measured one by 4 percentage points in the median, but by 19 to 28 in copper, TiN and AuAl₂, and in an earlier test by 38 in VN."}, "notes": ["The spectrum is that of independent particles, without local fields or spin–orbit coupling. The free electrons' damping isn't calculated, but taken as 0.1 eV. The transitions between bands are smeared by 0.1 eV, and their lifetimes, which would smooth peaks and dips, are left out.", "A reflectance is a flat surface's at normal incidence, and the colour is that of its mirror reflection in daylight. They and ε are means over polarisations. The film is free-standing and has that mean ε, and the sunlight is AM1.5G. The sphere is far smaller than the wavelength, and a value for a range is a mean over photon energy.", "The lowest plasmon is taken as the first energy at which ε₁ rises through zero with an ε₂ under 2, or under 5 if that zero is sharp."], "structure": {"cell": {"a": 5.718, "c": 6.026}, "sites": [["Ca", "2d", "1/3", "2/3", 0.169], ["Pd", "6i", 0.1744, 0.8256, 0.6788], ["Sn", "1a", 0, 0, 0]], "relaxed_in": "r²SCAN", "starting_structure": "a calculated one from the Alexandria database"}, "values": {"unscreened_plasma_energy_of_free_electrons_eV": 4.34, "least_unscreened_plasma_energy_over_polarisations_eV": 3.71, "polarisation_of_plasmon_and_onset": "along c", "lowest_plasmon_eV": null, "interband_onset_eV": null, "reflectance_percent": {"450 nm": 52, "550 nm": 53, "633 nm": 59, "650 nm": 59}, "permittivity_at_633_nm": {"ε1": -5.2, "ε2": 17}, "interband_ε2": {"0.5 eV": 43, "0.75 eV": 56, "1 eV": 30, "1.25 eV": 19, "1.5 eV": 18, "2 eV": 16, "3 eV": 9.9, "5 eV": 4.8}, "plasmonic_quality_−ε1/ε2_at_633_nm": 0.3, "colour_CIELAB": {"L*": 79, "a*": 2, "b*": 2, "C*": 3}, "sunlight_absorbed_by_an_opaque_piece_percent": 40, "daylight_through_a_10_nm_film_percent": 29, "width_of_hyperbolic_range_eV": 0.0, "absorption_of_a_small_sphere_in_water_um2_per_um3": {"400 to 700 nm": 20, "700 to 1350 nm": 6.4}, "mean_interband_ε2_from_800_to_2500_nm": 33}, "ground_state": {"method": "r²SCAN", "program": "dft", "energy_above_hull_meV_per_atom": 60, "magnetic_order": "none"}, "notes_on_the_results": {"notes": ["The free electrons' plasma energy is 4.34 eV (3.7 across c and 5.4 along c). The plasmon is given for light polarised along c, where the crystal conducts best. That polarisation's ε₁ first rises through zero at 4.23 eV, but with an ε₂ of 6.8 that is too damped to count as a plasmon. That polarisation has no plasmon up to 24 eV.", "Up to 8 eV, the mean ε₂ of the transitions between bands has a local peak of 56 at 0.7 eV. For light polarised along c, the ε₂ of the transitions between bands is already over 1 at 0.3 eV, the lowest energy that is looked at, so no onset is given.", "At 633 nm, depending on the polarisation, it reflects 58% across c and 61% along c, a contrast of 3 points.", "The absorption of a small sphere of it in water has no strong, clear peak between 0.5 and 5 eV, but rises to 99 μm² per μm³ by 5 eV. The sphere's plasmon needs ε₁ near −3.5 and a small ε₂.", "From 0.47 eV to 0.75 eV, ε₁ is negative for one polarisation and positive for another, and that is the widest of several such stretches. But to count as hyperbolic it has to be larger in size than ε₂ in both, and no such range is 0.05 eV wide. Within that stretch it comes nearest at 0.59 eV, where ε is 15 + 58i across c and −78 + 55i along c."]}, "run_times": {"this_property": ["r²SCAN single point with independent-particle optics (9 atoms, 448 k-points, 163 bands, k·p interpolation between the k-points): 2.7 min on 4 vCPUs (Intel Xeon)."]}}